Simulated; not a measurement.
{"formula": "MoIrSi", "space_group": "Pnma", "property": "Bader charges", "method": {"name": "r²SCAN, with Bader's analysis of the density", "program": "our DFT code", "known_error": "In our tests on over 100 crystals, our DFT code's and VASP's mean charges of an element differed by 0.01 e in the median, and by about 0.3 e at most, in perchlorates, where our DFT code's match a calculation with all the electrons."}, "notes": ["A Bader charge is not an oxidation state: in a salt it's usually smaller, and in an alloy it also counts how the atoms share the space.", "Our own script averages the atoms' charges, and gives any maximum of the density on a bond between two like atoms of a non-metal or metalloid to those atoms.", "Electrons between the atoms, as in an electride, count as an atom's unless the density has a maximum there.", "The values leave out spin–orbit coupling.", "The remaining notes are on the crystal's structure and ground state.", "r²SCAN can give a metal moments that are too large, or that the real one lacks, and can choose the wrong order."], "values": {"mean_charges_e": {"Mo": 0.81, "Ir": -1.72, "Si": 0.91}, "mean_basin_volumes_Å3": {"Mo": 14.0, "Ir": 19.2, "Si": 9.3}}, "structure": {"cell": {"a": 6.226, "b": 3.848, "c": 7.099}, "sites": [["Mo", "4c", 0.0267, 0.25, 0.1699], ["Ir", "4c", 0.1455, 0.25, 0.5636], ["Si", "4c", 0.262, 0.25, 0.8785]], "relaxed_in": "r²SCAN", "starting_structure": "a calculated one from the Open Quantum Materials Database"}, "ground_state": {"method": "r²SCAN", "program": "our DFT code", "energy_above_hull_meV_per_atom": 0, "magnetic_order": "antiferromagnetic"}, "run_times": {"this_property": ["Our DFT code, r²SCAN single point with Bader charges (12 atoms, 540 k-points, spin-polarised): 62 s on 16 vCPUs (AMD EPYC)."]}}